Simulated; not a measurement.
{"material": "amorphous As₃₉S₆₁", "family": "infrared chalcogenide glasses", "design": {"base": "S", "second": "As", "second_percent": 39, "third": null, "third_percent": 0, "fourth": null, "fourth_percent": 0}, "nominal_atomic_percent": {"As": 39.0, "S": 61.0}, "method": "A learned potential (a NEP) cooled 6 melts of about 100 atoms (starting temperature 1200 K) at 0.7 K/ps, under 0.3 GPa, and another, PET-MAD, annealed them. r²SCAN+rVV10 then relaxed each glass's atoms and volume at 0 K. The melts were cooled under a load, which was chosen to bring six trial glasses near their measured densities. So fast a quench leaves more disorder than a real glass has, and the composition may really crystallise or unmix. VASP then calculated the cells in r²SCAN+rVV10 at one k-point, without spin. A cell counts as relaxed if no force is over 0.15 eV/Å. A learned potential proposes how the ions follow a strain or a field, and directions in which it slides are pinned. That can leave one cell's modulus a fifth too high. The moduli are Voigt's averages, an upper bound. Neighbours are counted within 0.4 Å of the sum of their covalent radii but not across four-membered rings, and their means are over the atoms. The mean bond length averages each kind of bond's median. The formation energy is from the elements' crystals and molecules, whose runs had their own cutoff and k-meshes, with no correction. The electrons' responses are plain r²SCAN's. The spectrum is of independent electrons on a finer mesh, with the empty bands raised by HSE06's shift. Tauc's line is fitted where α is 100,000 to 400,000 per cm. The index is at 1550 nm, from that spectrum alone. The index leaves out the defects' absorption, below the Tauc gap or under 0.25 eV in r²SCAN. A nearly gapless cell's index can be a fifth from the others'.", "check_against_measurements": {"summary": "Against measurements on chalcogenide films and glasses, this method's mean error, and its root-mean-square error in a change, were: density 3% low and 4% (32 cases, and 1 with no value); Young's modulus 14% low and 20% (32 cases); index 7% high and 11% (18 cases); dielectric constant κ 4% high and 24% (8 cases, and 2 with no value); Tauc gap 22% low and 29% (27 cases). Over amorphous materials of all sorts, they were 1% high and 2% for 50 bond lengths, and 1% high and 13% for 53 coordination numbers. Between like materials the Tauc gap did no better than predicting no change. There were too few cases to judge dielectric constant κ. No formation energy or thermal conductivity was compared.", "properties": {"density": {"bar": "met", "least_change_taken_as_resolved": "10%"}, "Young's modulus": {"bar": "missed, with an error in a change of 20%, against a bar of 13% and 44% for predicting no change", "least_change_taken_as_resolved": "22%"}, "refractive index": {"bar": "missed, with an error in a change of 11%, against a bar of 3.5% and 22% for predicting no change", "least_change_taken_as_resolved": "13%"}, "mean bond length": {"bar": "missed, with an error in a change of 2.7% among films, against a bar of 2% and 22% for predicting no change", "least_change_taken_as_resolved": "4%"}, "mean coordination number": {"bar": "missed, with an error in a change of 13% (15% among films), against a bar of 10% and 69% for predicting no change", "least_change_taken_as_resolved": "17%"}}, "failed": {"Tauc gap, between like materials": "an error in a change of 29%, against a bar of 9% and 24% for predicting no change"}}, "remarks": ["Tauc's line is fitted to the cells' mean r²SCAN spectrum of independent electrons, raised by that much, where α is 100,000 to 400,000 cm⁻¹."], "density_g_per_cm3": {"mean": 3.074, "standard_error": 0.018, "cells": 6}, "youngs_modulus_gpa": {"mean": 13.949, "standard_error": 0.825, "cells": 6}, "refractive_index": {"mean": 2.416, "standard_error": 0.007, "cells": 4}, "static_dielectric_constant": {"mean": 8.197, "standard_error": 0.086, "cells": 3}, "tauc_gap_ev": {"mean": 2.206, "standard_error": 0.045, "cells": 4}, "mean_coordination": {"mean": 2.387, "standard_error": 0.003, "cells": 6}, "mean_bond_length_angstrom": {"mean": 2.279, "standard_error": 0.001, "cells": 6}, "formation_energy_ev_per_atom": {"mean": -0.068, "standard_error": 0.004, "cells": 6}, "reuss_lower_bound_on_youngs_modulus_gpa": 11.898, "neighbours": {"As": {"As": {"number": 0.094, "median_distance_angstrom": 2.576}, "S": {"number": 2.91, "median_distance_angstrom": 2.283}}, "S": {"As": {"number": 1.861, "median_distance_angstrom": 2.283}, "S": {"number": 0.131, "median_distance_angstrom": 2.034}}}, "spectrum": {"note": "Near and below the gap it includes the defect states that so fast a quench leaves.", "photon_energy_ev": [1.2, 1.7, 2.2, 2.7, 3.2, 3.7, 4.2, 4.7, 5.2], "epsilon_2": [0.0, 0.0, 0.053, 1.091, 3.176, 5.31, 6.697, 7.517, 7.669]}, "notes_on_the_results": {"remarks": ["Cell 4 gave no response to a field. The electrons didn't reach self-consistency.", "HSE06's highest filled and lowest empty levels at Γ, which may be a defect's, lie 2.14, 2.42, 2.30, 2.20 eV apart in the cells. It puts the six levels on each side of the gap 0.61 eV further apart, on average, than r²SCAN does.", "The cells' own indices are 2.414, 2.398, 2.432, 2.420, and those cells' mean density is 3.051 g/cm³."]}, "run_times": ["melt and quench on a learned NEP in LAMMPS, and an anneal on PET-MAD-S 1.6, 6 runs (98 to 102 atoms): 728 to 1,311 s each on 4 vCPUs (AMD EPYC, Intel Xeon).", "r²SCAN+rVV10 relaxation in VASP, 6 runs (98 to 102 atoms): 287 to 1,312 s each on 16 vCPUs (AMD EPYC, Intel Xeon).", "r²SCAN response to a field in VASP, 3 runs (98 to 102 atoms): 884 to 2,146 s each on 16 vCPUs (AMD EPYC, Intel Xeon).", "r²SCAN+rVV10 force constants in VASP, 3 runs (98 to 102 atoms): 436 to 635 s each on 16 vCPUs (AMD EPYC, Intel Xeon).", "r²SCAN+rVV10 elastic constants in VASP, 6 runs (98 to 102 atoms): 823 to 1,125 s each on 16 vCPUs (AMD EPYC).", "HSE06 levels in VASP, 4 runs (98 to 102 atoms): 123 to 200 s each on 16 vCPUs (AMD EPYC, Intel Xeon).", "r²SCAN optical spectrum in VASP, 4 runs (98 to 102 atoms): 434 to 855 s each on 16 vCPUs (AMD EPYC, Intel Xeon).", "r²SCAN response to a field in VASP, with no result: 6,294 s on 16 vCPUs (AMD EPYC)."]}